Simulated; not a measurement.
{"formula": "MgBi3", "space_group": "Imm2", "property": "optical response and colour of a metal", "method": {"name": "r²SCAN+rVV10", "program": "dft", "known_error": "In our tests on 21 metals, its reflectance near 633 nm missed the measured one by 4 percentage points in the median, but by 19 to 28 in copper, TiN and AuAl₂, and in an earlier test by 38 in VN."}, "notes": ["The spectrum is that of independent particles, without local fields or spin–orbit coupling. The free electrons' damping isn't calculated, but taken as 0.1 eV. The transitions between bands are smeared by 0.1 eV, and their lifetimes, which would smooth peaks and dips, are left out.", "A reflectance is a flat surface's at normal incidence, and the colour is that of its mirror reflection in daylight. They and ε are means over polarisations. The film is free-standing and has that mean ε, and the sunlight is AM1.5G. The sphere is far smaller than the wavelength, and a value for a range is a mean over photon energy. The dip is the lowest clear local minimum from 390 to 750 nm, and its place is only rough.", "Local fields would change ε most for light polarised perpendicular to its layers.", "The lowest plasmon is taken as the first energy at which ε₁ rises through zero with an ε₂ under 2, or under 5 if that zero is sharp. The strongest peak of energy loss can lie far higher. Over 8 eV ε₁ often grazes zero, so the plasmon can be many eV wide, and another zero could have counted. Its energy hasn't been tested against measurement."], "structure": {"cell": {"a": 3.353, "b": 12.262, "c": 5.842}, "sites": [["Mg", "2a", 0, 0, 0], ["Bi", "2b", 0, 0.5, 0.0507], ["Bi", "4d", 0, 0.3076, 0.6921]], "relaxed_in": "r²SCAN+rVV10", "starting_structure": "a calculated one from the Alexandria database"}, "values": {"unscreened_plasma_energy_of_free_electrons_eV": 6.04, "least_unscreened_plasma_energy_over_polarisations_eV": 3.97, "polarisation_of_plasmon_and_onset": "along a", "lowest_plasmon_eV": 13.23, "interband_onset_eV": null, "reflectance_percent": {"450 nm": 66, "550 nm": 71, "633 nm": 71, "650 nm": 70}, "permittivity_at_633_nm": {"ε1": -12, "ε2": 29}, "dip_in_reflectance": {"wavelength_nm": 690, "reflectance_percent": 68}, "interband_ε2": {"0.5 eV": 54, "0.75 eV": 61, "1 eV": 47, "1.25 eV": 34, "1.5 eV": 32, "2 eV": 28, "3 eV": 13, "5 eV": 5.4}, "plasmonic_quality_−ε1/ε2_at_633_nm": 0.42, "colour_CIELAB": {"L*": 87, "a*": 0, "b*": 3, "C*": 3}, "sunlight_absorbed_by_an_opaque_piece_percent": 29, "daylight_through_a_10_nm_film_percent": 18, "width_of_hyperbolic_range_eV": 0.0, "absorption_of_a_small_sphere_in_water_um2_per_um3": {"400 to 700 nm": 12, "700 to 1350 nm": 3.0}, "mean_interband_ε2_from_800_to_2500_nm": 45}, "ground_state": {"method": "r²SCAN+rVV10", "program": "dft", "energy_above_hull_meV_per_atom": 146, "magnetic_order": "none"}, "notes_on_the_results": {"notes": ["The free electrons' plasma energy is 6.04 eV (8.3 along a, 4.0 along b and 4.9 along c). The plasmon is given for light polarised along a, where the crystal conducts best. With the transitions between bands, the lowest plasmon lies at 13.23 eV, where that polarisation's ε₁ rises through zero and ε₂, with the free electrons' part, is 0.51.", "For light polarised along a, the ε₂ of the transitions between bands is already over 1 at 0.3 eV, the lowest energy that is looked at, so no onset is given. A clear window, in which it stays under 1 just above the plasmon, is looked for only where the plasmon lies under 5 eV.", "At 633 nm, by axis, ε is −27 + 15i along a, −1.0 + 36i along b and −8.4 + 37i along c. Depending on the polarisation, it reflects 84% along a, 63% along b and 67% along c, a contrast of 21 points.", "The absorption of a small sphere of it in water has no strong, clear peak between 0.5 and 5 eV, but rises to 94 μm² per μm³ by 5 eV. The sphere's plasmon needs ε₁ near −3.5 and a small ε₂.", "From 0.71 eV to 1.94 eV, ε₁ is negative for one polarisation and positive for another. But to count as hyperbolic it has to be larger in size than ε₂ in both, and no such range is 0.05 eV wide. Within that stretch it comes nearest at 1.24 eV, where ε is −55 + 36i along a, 12 + 29i along b and −12 + 42i along c."]}, "run_times": {"this_property": ["r²SCAN+rVV10 single point with independent-particle optics (4 atoms, 540 k-points, 270-point k-mesh for the optics, 63 bands, k·p interpolation between the k-points): 83 s on 4 vCPUs (Intel Xeon)."]}}